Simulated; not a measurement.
{"formula": "Ba3Pb2(BO3)3Br", "space_group": "C222_1", "property": "infrared spectrum", "method": {"name": "r²SCAN, from the harmonic vibrations at Γ and the Born charges", "program": "dft", "known_error": "In our tests of r²SCAN on 200 measured infrared and Raman lines of 41 crystals, half of the frequencies were within 1.6% and nine in ten within 7%, soft ones worst, but no intensity was compared with a measurement."}, "notes": ["By symmetry, the optical modes are 24A, seen in Raman spectra alone; and 29B1 + 26B2 + 26B3, seen in both Raman and infrared spectra.", "Only a few kinds of bond are examined in naming a mode's motion, so it may also stretch others.", "The lines are at their harmonic, transverse frequencies. Stability away from Γ wasn't calculated. Intensities are areas, averaged over directions and for a mole of the formula as it's written. A relative one has the largest as 100, and is null where symmetry forbids the line. Brackets give the direction of the field that is absorbed. Only the main shares of the kinetic energy are given.", "The values leave out spin–orbit coupling.", "The remaining notes are on the crystal's structure and ground state.", "The gap in r²SCAN is typically 20 to 30% too narrow, by our tests.", "With spin–orbit coupling a gap in r²SCAN is usually too narrow, so it needn't be nearer the real one than the gap without."], "caution": "Some of these results are doubtful; see the notes after them.", "structure": {"cell": {"a": 10.576, "b": 14.161, "c": 8.139}, "sites": [["Ba", "4a", 0.2399, 0, 0], ["Ba", "4b", 0, 0.3481, 0.25], ["Ba", "4b", 0, 0.6485, 0.25], ["Pb", "8c", 0.1521, 0.1185, 0.4157], ["B", "4a", 0.619, 0, 0], ["B", "8c", 0.2121, 0.2179, 0.0422], ["O", "4a", 0.489, 0, 0], ["O", "8c", 0.139, 0.1622, 0.1439], ["O", "8c", 0.1636, 0.3033, 0.9892], ["O", "8c", 0.169, 0.3103, 0.4937], ["O", "8c", 0.1823, 0.4937, 0.8503], ["Br", "4b", 0, 0.9126, 0.25]], "relaxed_in": "r²SCAN", "starting_structure": "a calculated one from the Materials Project"}, "values": {"infrared_active_lines": 81, "strongest_line_cm-1": 1264, "its_intensity_km_per_mol": 1806, "total_intensity_km_per_mol": 13879, "highest_polar_longitudinal_frequency_cm-1": 1311, "lines": [{"frequency_cm-1": 42, "symmetry": "B2 (∥ b)", "relative_intensity": 2, "raman_active": true, "kinetic_energy": "Ba 48%, Pb 24%, Br 23%"}, {"frequency_cm-1": 42, "symmetry": "A", "relative_intensity": null, "raman_active": true, "kinetic_energy": "Br 90%"}, {"frequency_cm-1": 43, "symmetry": "B1 (∥ c)", "relative_intensity": 1, "raman_active": true, "kinetic_energy": "Ba 69%, O 16%"}, {"frequency_cm-1": 49, "symmetry": "B2 (∥ b)", "relative_intensity": 3, "raman_active": true, "kinetic_energy": "Br 35%, Pb 30%, Ba 27%"}, {"frequency_cm-1": 52, "symmetry": "B1 (∥ c)", "relative_intensity": 0, "raman_active": true, "kinetic_energy": "Pb 85%"}, {"frequency_cm-1": 55, "symmetry": "B3 (∥ a)", "relative_intensity": 0, "raman_active": true, "kinetic_energy": "Pb 61%, Ba 23%"}, {"frequency_cm-1": 55, "symmetry": "B1 (∥ c)", "relative_intensity": 0, "raman_active": true, "kinetic_energy": "Pb 66%, Br 17%"}, {"frequency_cm-1": 59, "symmetry": "B3 (∥ a)", "relative_intensity": 0, "raman_active": true, "kinetic_energy": "Pb 63%, Ba 16%"}, {"frequency_cm-1": 60, "symmetry": "B2 (∥ b)", "relative_intensity": 0, "raman_active": true, "kinetic_energy": "Pb 42%, Br 29%, Ba 17%"}, {"frequency_cm-1": 60, "symmetry": "A", "relative_intensity": null, "raman_active": true, "kinetic_energy": "Ba 56%, Pb 41%"}, {"frequency_cm-1": 63, "symmetry": "A", "relative_intensity": null, "raman_active": true, "kinetic_energy": "Pb 80%"}, {"frequency_cm-1": 66, "symmetry": "B2 (∥ b)", "relative_intensity": 0, "raman_active": true, "kinetic_energy": "Ba 45%, Pb 45%"}, {"frequency_cm-1": 69, "symmetry": "B3 (∥ a)", "relative_intensity": 0, "raman_active": true, "kinetic_energy": "Br 57%, Ba 30%"}, {"frequency_cm-1": 72, "symmetry": "B1 (∥ c)", "relative_intensity": 0, "raman_active": true, "kinetic_energy": "Ba 42%, Br 39%"}, {"frequency_cm-1": 72, "symmetry": "A", "relative_intensity": null, "raman_active": true, "kinetic_energy": "Ba 61%, Pb 31%"}, {"frequency_cm-1": 73, "symmetry": "B3 (∥ a)", "relative_intensity": 2, "raman_active": true, "kinetic_energy": "Ba 50%, Br 29%, Pb 15%"}, {"frequency_cm-1": 74, "symmetry": "B1 (∥ c)", "relative_intensity": 0, "raman_active": true, "kinetic_energy": "Ba 42%, Br 27%, Pb 27%"}, {"frequency_cm-1": 77, "symmetry": "B1 (∥ c)", "relative_intensity": 0, "raman_active": true, "kinetic_energy": "Ba 62%, O 17%"}, {"frequency_cm-1": 80, "symmetry": "B3 (∥ a)", "relative_intensity": 0, "raman_active": true, "kinetic_energy": "Ba 65%, Pb 18%"}, {"frequency_cm-1": 86, "symmetry": "A", "relative_intensity": null, "raman_active": true, "kinetic_energy": "Ba 51%, Pb 43%"}, {"frequency_cm-1": 89, "symmetry": "B2 (∥ b)", "relative_intensity": 0, "raman_active": true, "kinetic_energy": "Ba 73%, Pb 23%"}, {"frequency_cm-1": 93, "symmetry": "B2 (∥ b)", "relative_intensity": 0, "raman_active": true, "kinetic_energy": "Ba 48%, Pb 44%"}, {"frequency_cm-1": 96, "symmetry": "B3 (∥ a)", "relative_intensity": 0, "raman_active": true, "kinetic_energy": "Ba 60%, Pb 24%"}, {"frequency_cm-1": 97, "symmetry": "B1 (∥ c)", "relative_intensity": 2, "raman_active": true, "kinetic_energy": "Ba 77%"}, {"frequency_cm-1": 100, "symmetry": "A", "relative_intensity": null, "raman_active": true, "kinetic_energy": "Pb 62%, Ba 28%"}, {"frequency_cm-1": 108, "symmetry": "B2 (∥ b)", "relative_intensity": 0, "raman_active": true, "kinetic_energy": "O 43%, Ba 43%"}, {"frequency_cm-1": 111, "symmetry": "B1 (∥ c)", "relative_intensity": 2, "raman_active": true, "kinetic_energy": "Ba 63%, O 18%"}, {"frequency_cm-1": 114, "symmetry": "B3 (∥ a)", "relative_intensity": 0, "raman_active": true, "kinetic_energy": "Ba 70%"}, {"frequency_cm-1": 115, "symmetry": "B1 (∥ c)", "relative_intensity": 3, "raman_active": true, "kinetic_energy": "O 38%, Ba 33%, Br 21%"}, {"frequency_cm-1": 118, "symmetry": "A", "relative_intensity": null, "raman_active": true, "kinetic_energy": "Ba 60%, O 32%"}, {"frequency_cm-1": 122, "symmetry": "B2 (∥ b)", "relative_intensity": 10, "raman_active": true, "kinetic_energy": "O 58%, Ba 25%"}, {"frequency_cm-1": 123, "symmetry": "B1 (∥ c)", "relative_intensity": 0, "raman_active": true, "kinetic_energy": "O 38%, Br 31%, Ba 24%"}, {"frequency_cm-1": 128, "symmetry": "B3 (∥ a)", "relative_intensity": 1, "raman_active": true, "kinetic_energy": "Br 52%, Pb 30%, Ba 17%"}, {"frequency_cm-1": 129, "symmetry": "B3 (∥ a)", "relative_intensity": 4, "raman_active": true, "kinetic_energy": "O 66%, Ba 26%"}, {"frequency_cm-1": 137, "symmetry": "A", "relative_intensity": null, "raman_active": true, "kinetic_energy": "O 58%, Ba 31%"}, {"frequency_cm-1": 138, "symmetry": "B1 (∥ c)", "relative_intensity": 2, "raman_active": true, "kinetic_energy": "Ba 59%, Pb 17%"}, {"frequency_cm-1": 143, "symmetry": "B1 (∥ c)", "relative_intensity": 9, "raman_active": true, "kinetic_energy": "O 53%, Ba 26%", "motion": "shifts BO₃ groups"}, {"frequency_cm-1": 144, "symmetry": "B3 (∥ a)", "relative_intensity": 1, "raman_active": true, "kinetic_energy": "Ba 64%, O 27%"}, {"frequency_cm-1": 155, "symmetry": "B1 (∥ c)", "relative_intensity": 16, "raman_active": true, "kinetic_energy": "O 68%, Ba 21%", "motion": "shifts BO₃ groups"}, {"frequency_cm-1": 155, "symmetry": "B2 (∥ b)", "relative_intensity": 36, "raman_active": true, "kinetic_energy": "O 65%, Ba 27%"}, {"frequency_cm-1": 162, "symmetry": "B3 (∥ a)", "relative_intensity": 0, "raman_active": true, "kinetic_energy": "O 79%"}, {"frequency_cm-1": 166, "symmetry": "B1 (∥ c)", "relative_intensity": 1, "raman_active": true, "kinetic_energy": "O 84%"}, {"frequency_cm-1": 168, "symmetry": "B2 (∥ b)", "relative_intensity": 1, "raman_active": true, "kinetic_energy": "O 89%"}, {"frequency_cm-1": 173, "symmetry": "B3 (∥ a)", "relative_intensity": 20, "raman_active": true, "kinetic_energy": "O 80%", "motion": "shifts BO₃ groups"}, {"frequency_cm-1": 178, "symmetry": "B2 (∥ b)", "relative_intensity": 1, "raman_active": true, "kinetic_energy": "O 86%", "motion": "turns BO₃ groups"}, {"frequency_cm-1": 179, "symmetry": "A", "relative_intensity": null, "raman_active": true, "kinetic_energy": "O 83%", "motion": "shifts BO₃ groups"}, {"frequency_cm-1": 185, "symmetry": "B3 (∥ a)", "relative_intensity": 16, "raman_active": true, "kinetic_energy": "O 74%, Ba 17%"}, {"frequency_cm-1": 185, "symmetry": "B2 (∥ b)", "relative_intensity": 4, "raman_active": true, "kinetic_energy": "O 91%", "motion": "turns BO₃ groups"}, {"frequency_cm-1": 191, "symmetry": "A", "relative_intensity": null, "raman_active": true, "kinetic_energy": "O 94%", "motion": "turns BO₃ groups"}, {"frequency_cm-1": 194, "symmetry": "B1 (∥ c)", "relative_intensity": 0, "raman_active": true, "kinetic_energy": "O 88%"}, {"frequency_cm-1": 198, "symmetry": "B1 (∥ c)", "relative_intensity": 1, "raman_active": true, "kinetic_energy": "O 89%", "motion": "turns BO₃ groups"}, {"frequency_cm-1": 199, "symmetry": "A", "relative_intensity": null, "raman_active": true, "kinetic_energy": "O 79%", "motion": "shifts BO₃ groups"}, {"frequency_cm-1": 202, "symmetry": "B1 (∥ c)", "relative_intensity": 6, "raman_active": true, "kinetic_energy": "O 86%", "motion": "turns BO₃ groups"}, {"frequency_cm-1": 207, "symmetry": "B2 (∥ b)", "relative_intensity": 5, "raman_active": true, "kinetic_energy": "O 89%", "motion": "turns BO₃ groups"}, {"frequency_cm-1": 212, "symmetry": "A", "relative_intensity": null, "raman_active": true, "kinetic_energy": "O 94%", "motion": "turns BO₃ groups"}, {"frequency_cm-1": 214, "symmetry": "B3 (∥ a)", "relative_intensity": 13, "raman_active": true, "kinetic_energy": "O 76%", "motion": "shifts BO₃ groups"}, {"frequency_cm-1": 215, "symmetry": "B2 (∥ b)", "relative_intensity": 1, "raman_active": true, "kinetic_energy": "O 87%", "motion": "turns BO₃ groups"}, {"frequency_cm-1": 221, "symmetry": "B3 (∥ a)", "relative_intensity": 0, "raman_active": true, "kinetic_energy": "O 88%", "motion": "turns BO₃ groups"}, {"frequency_cm-1": 230, "symmetry": "B1 (∥ c)", "relative_intensity": 9, "raman_active": true, "kinetic_energy": "O 86%"}, {"frequency_cm-1": 234, "symmetry": "B2 (∥ b)", "relative_intensity": 3, "raman_active": true, "kinetic_energy": "O 81%, B 16%", "motion": "shifts BO₃ groups"}, {"frequency_cm-1": 237, "symmetry": "A", "relative_intensity": null, "raman_active": true, "kinetic_energy": "O 82%", "motion": "shifts BO₃ groups"}, {"frequency_cm-1": 267, "symmetry": "B1 (∥ c)", "relative_intensity": 7, "raman_active": true, "kinetic_energy": "O 87%", "motion": "turns BO₃ groups"}, {"frequency_cm-1": 267, "symmetry": "B2 (∥ b)", "relative_intensity": 1, "raman_active": true, "kinetic_energy": "O 80%, B 19%", "motion": "shifts BO₃ groups"}, {"frequency_cm-1": 272, "symmetry": "B3 (∥ a)", "relative_intensity": 0, "raman_active": true, "kinetic_energy": "O 93%", "motion": "turns BO₃ groups"}, {"frequency_cm-1": 278, "symmetry": "B1 (∥ c)", "relative_intensity": 20, "raman_active": true, "kinetic_energy": "O 86%", "motion": "stretches Pb–O"}, {"frequency_cm-1": 287, "symmetry": "A", "relative_intensity": null, "raman_active": true, "kinetic_energy": "O 88%", "motion": "turns BO₃ groups"}, {"frequency_cm-1": 300, "symmetry": "A", "relative_intensity": null, "raman_active": true, "kinetic_energy": "O 94%", "motion": "turns BO₃ groups"}, {"frequency_cm-1": 325, "symmetry": "B2 (∥ b)", "relative_intensity": 7, "raman_active": true, "kinetic_energy": "O 85%", "motion": "stretches Pb–O"}, {"frequency_cm-1": 329, "symmetry": "B3 (∥ a)", "relative_intensity": 14, "raman_active": true, "kinetic_energy": "O 85%", "motion": "stretches Pb–O"}, {"frequency_cm-1": 559, "symmetry": "B1 (∥ c)", "relative_intensity": 0, "raman_active": true, "kinetic_energy": "O 90%", "motion": "bends BO₃ groups"}, {"frequency_cm-1": 559, "symmetry": "B2 (∥ b)", "relative_intensity": 1, "raman_active": true, "kinetic_energy": "O 90%", "motion": "bends BO₃ groups"}, {"frequency_cm-1": 561, "symmetry": "A", "relative_intensity": null, "raman_active": true, "kinetic_energy": "O 91%", "motion": "bends BO₃ groups"}, {"frequency_cm-1": 561, "symmetry": "B3 (∥ a)", "relative_intensity": 0, "raman_active": true, "kinetic_energy": "O 92%", "motion": "bends BO₃ groups"}, {"frequency_cm-1": 567, "symmetry": "B1 (∥ c)", "relative_intensity": 2, "raman_active": true, "kinetic_energy": "O 92%", "motion": "bends BO₃ groups"}, {"frequency_cm-1": 570, "symmetry": "B3 (∥ a)", "relative_intensity": 3, "raman_active": true, "kinetic_energy": "O 90%", "motion": "bends BO₃ groups"}, {"frequency_cm-1": 572, "symmetry": "A", "relative_intensity": null, "raman_active": true, "kinetic_energy": "O 91%", "motion": "bends BO₃ groups"}, {"frequency_cm-1": 581, "symmetry": "B2 (∥ b)", "relative_intensity": 0, "raman_active": true, "kinetic_energy": "O 94%", "motion": "bends BO₃ groups"}, {"frequency_cm-1": 599, "symmetry": "B1 (∥ c)", "relative_intensity": 0, "raman_active": true, "kinetic_energy": "O 91%", "motion": "bends BO₃ groups"}, {"frequency_cm-1": 600, "symmetry": "B3 (∥ a)", "relative_intensity": 4, "raman_active": true, "kinetic_energy": "O 92%", "motion": "bends BO₃ groups"}, {"frequency_cm-1": 602, "symmetry": "B2 (∥ b)", "relative_intensity": 2, "raman_active": true, "kinetic_energy": "O 93%", "motion": "bends BO₃ groups"}, {"frequency_cm-1": 612, "symmetry": "A", "relative_intensity": null, "raman_active": true, "kinetic_energy": "O 90%", "motion": "bends BO₃ groups"}, {"frequency_cm-1": 736, "symmetry": "B1 (∥ c)", "relative_intensity": 10, "raman_active": true, "kinetic_energy": "B 79%, O 21%", "motion": "bends BO₃ groups"}, {"frequency_cm-1": 736, "symmetry": "A", "relative_intensity": null, "raman_active": true, "kinetic_energy": "B 79%, O 21%", "motion": "bends BO₃ groups"}, {"frequency_cm-1": 743, "symmetry": "B3 (∥ a)", "relative_intensity": 3, "raman_active": true, "kinetic_energy": "B 79%, O 21%", "motion": "bends BO₃ groups"}, {"frequency_cm-1": 745, "symmetry": "B2 (∥ b)", "relative_intensity": 0, "raman_active": true, "kinetic_energy": "B 78%, O 22%", "motion": "bends BO₃ groups"}, {"frequency_cm-1": 754, "symmetry": "B1 (∥ c)", "relative_intensity": 0, "raman_active": true, "kinetic_energy": "B 82%, O 18%", "motion": "bends BO₃ groups"}, {"frequency_cm-1": 756, "symmetry": "B2 (∥ b)", "relative_intensity": 18, "raman_active": true, "kinetic_energy": "B 82%, O 18%", "motion": "bends BO₃ groups"}, {"frequency_cm-1": 889, "symmetry": "B3 (∥ a)", "relative_intensity": 0, "raman_active": true, "kinetic_energy": "O 99%", "motion": "stretches B–O symmetrically"}, {"frequency_cm-1": 892, "symmetry": "A", "relative_intensity": null, "raman_active": true, "kinetic_energy": "O 99%", "motion": "stretches B–O symmetrically"}, {"frequency_cm-1": 921, "symmetry": "B3 (∥ a)", "relative_intensity": 0, "raman_active": true, "kinetic_energy": "O 100%", "motion": "stretches B–O symmetrically"}, {"frequency_cm-1": 921, "symmetry": "B1 (∥ c)", "relative_intensity": 1, "raman_active": true, "kinetic_energy": "O 100%", "motion": "stretches B–O symmetrically"}, {"frequency_cm-1": 923, "symmetry": "B2 (∥ b)", "relative_intensity": 0, "raman_active": true, "kinetic_energy": "O 100%", "motion": "stretches B–O symmetrically"}, {"frequency_cm-1": 923, "symmetry": "A", "relative_intensity": null, "raman_active": true, "kinetic_energy": "O 100%", "motion": "stretches B–O symmetrically"}, {"frequency_cm-1": 1183, "symmetry": "B1 (∥ c)", "relative_intensity": 52, "raman_active": true, "kinetic_energy": "B 75%, O 25%", "motion": "stretches B–O antisymmetrically"}, {"frequency_cm-1": 1184, "symmetry": "B2 (∥ b)", "relative_intensity": 23, "raman_active": true, "kinetic_energy": "B 75%, O 25%", "motion": "stretches B–O antisymmetrically"}, {"frequency_cm-1": 1217, "symmetry": "B1 (∥ c)", "relative_intensity": 99, "raman_active": true, "kinetic_energy": "B 76%, O 24%", "motion": "stretches B–O antisymmetrically"}, {"frequency_cm-1": 1218, "symmetry": "A", "relative_intensity": null, "raman_active": true, "kinetic_energy": "B 75%, O 25%", "motion": "stretches B–O antisymmetrically"}, {"frequency_cm-1": 1226, "symmetry": "B3 (∥ a)", "relative_intensity": 74, "raman_active": true, "kinetic_energy": "B 75%, O 25%", "motion": "stretches B–O antisymmetrically"}, {"frequency_cm-1": 1229, "symmetry": "A", "relative_intensity": null, "raman_active": true, "kinetic_energy": "B 75%, O 25%", "motion": "stretches B–O antisymmetrically"}, {"frequency_cm-1": 1239, "symmetry": "B1 (∥ c)", "relative_intensity": 3, "raman_active": true, "kinetic_energy": "B 74%, O 26%", "motion": "stretches B–O antisymmetrically"}, {"frequency_cm-1": 1240, "symmetry": "B3 (∥ a)", "relative_intensity": 88, "raman_active": true, "kinetic_energy": "B 75%, O 25%", "motion": "stretches B–O antisymmetrically"}, {"frequency_cm-1": 1253, "symmetry": "A", "relative_intensity": null, "raman_active": true, "kinetic_energy": "B 73%, O 27%", "motion": "stretches B–O antisymmetrically"}, {"frequency_cm-1": 1264, "symmetry": "B2 (∥ b)", "relative_intensity": 100, "raman_active": true, "kinetic_energy": "B 75%, O 25%", "motion": "stretches B–O antisymmetrically"}, {"frequency_cm-1": 1264, "symmetry": "B3 (∥ a)", "relative_intensity": 32, "raman_active": true, "kinetic_energy": "B 73%, O 27%", "motion": "stretches B–O antisymmetrically"}, {"frequency_cm-1": 1274, "symmetry": "B2 (∥ b)", "relative_intensity": 23, "raman_active": true, "kinetic_energy": "B 73%, O 27%", "motion": "stretches B–O antisymmetrically"}]}, "ground_state": {"method": "r²SCAN", "program": "dft", "energy_above_hull_meV_per_atom": 0, "magnetic_order": "none"}, "notes_on_the_results": {"notes": ["The second strongest line, at 1217 cm⁻¹, is 99% as strong as the strongest, so a small error could make them change places.", "The Born charges, as means over directions and each element's atoms, are 2.78 for Ba, 3.01 for Pb, 2.04 for B, −2.11 for O and −1.52 for Br. A line's dipole needn't follow from the mean Born charges, since their principal values run from 0.28 to 3.61 for B, from −3.84 to −1.08 for O and from −2.14 to −1.08 for Br."]}, "run_times": {"this_property": ["r²SCAN DFPT Γ-point phonons, permittivity and Born charges with their ground state (36 atoms, 3×3×3 k-mesh, further k-points of its own for the field's response): 5.1 min on 16 vCPUs (Intel Xeon)."]}}